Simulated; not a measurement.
{"film": "amorphous In–Ga oxide (In:Ga = 2:1)", "defect": "one H in an oxygen vacancy", "series": "Single H atoms in oxygen vacancies in amorphous In–Ga oxide (In:Ga = 2:1), from site to site", "method": "Plane-wave PAW DFT in our DFT code, at the one k-point (¼, ¼, ¼) and at the film's own fixed lattice. r²SCAN found the structures, with the middle of a smooth cutoff at 330 eV in the searches and then at 540 eV. HSE06, DD-PBE0 and HISS are single points at those structures, at 510 eV. DD-PBE0 has 1/ε∞ = 0.259 of exact exchange, by the film's calculated ε∞, and HISS is a double range-separated hybrid. An even number of electrons was relaxed without spin, and then tested for a lower magnetic state in r²SCAN, but in the hybrids only at saddles with a narrow gap. \"HSE06, relaxed\" is no single point, but has each structure converged again in HSE06. At each charge DFT relaxed starting structures about the site, and for a full shell that stayed there a learned potential proposed more. The lowest form at the site was taken, which needn't be the lowest in the cell. Where hops were searched, it then settled, step by step, into any lower minimum that it reaches with its electrons kept, either over less than 0.2 eV or, if that minimum is no hop away, by a way no higher than its lowest hop. Values are for the settled form unless they say otherwise. Only forms with the H on metal were searched, and a hydroxyl beside trapped electrons may lie lower. Further electrons count as the defect's if a metal within 4.2 Å of the H has a good share of them, so their trap may be a new bond beside it. Some starts at −1 moved metals or an O by 1 to 3 Å to make room for one, and how fast such a form arises is unknown. The learned potential followed up only the first round of those starts, and only where that gave a new or lower form. A formation energy has the Fermi level at the conduction edge, counts O from ½O₂ and H from ½H₂ at rest, and has Kumagai and Oba's correction for a charge's images. A level (q/q′) is the Fermi level at which those charges tie. Levels are counted from the same method's conduction edge in the perfect cell, with its atoms at rest, so a negative one is in the gap and a positive one in the band. That edge is at Γ, from a 2×2×2 mesh. Electrons that spread over more than a quarter of the atoms are the band's, and give no value. Atoms' shares and charges, lengths and harmonic wavenumbers are r²SCAN's. A free energy adds the ideal gas and three modes for each atom that comes or goes, and no other change in the film's vibrations or edges. To see whether the glass itself had relaxed, each full shell's form was undone, with any missing O put back in the best of up to 25 holes. A form one hop away wasn't, and may include such a gain. It's the end of one of the lowest few hops, and others may end lower. In, Ga and Zn count as bonded to O within 2.65, 2.35 and 2.5 Å, and to H within 2.45, 2.2 and 2.25. A bond to O is broken or made if it passes that by 0.15 Å on both sides. Coordinates are in Å from the O, the vacant site, the H or the middle of two H.", "film's_making": "The film is modelled by 8 cubic, periodic and stoichiometric cells of 180 atoms, with no surface and no hydrogen of their own. A learned potential cooled each from a melt, at 10 K/ps from 1,900 to 700 K, at no pressure. r²SCAN relaxed the cells to zero pressure, though a cube keeps a shear stress of about 1 GPa, and aged them: it put a vacancy (neutral, and +2) or a proton at each O, or a hydride beside each metal atom, relaxed, undid that and relaxed again, and kept any form that was over 0.04 eV lower with no O–O or metal–metal bond. A wider search can still find lower ones. A sputtered or ALD film isn't made so, and its structure may differ.", "known_errors": "At 34 sites r²SCAN's search was repeated with twice the effort and another seed. Of their 60 forms, 49 kept their energy within 0.05 eV. Seven came out lower, by up to 0.4 eV (about 30% of r²SCAN's gap), and four higher, by up to 0.75. Forms in five compositions were relaxed again in cells eight times as large, in r²SCAN at the lower cutoff and with no new search. Some bare vacancies then gave their electrons to the band, and fell by 0.4 to 1.5 eV (30% of r²SCAN's gap or more), so the small cell can hold forms that a film wouldn't. They were all three neutral ones whose filled level lay within 0.3 eV of the conduction edge, three of 13 from there to 0.7, and seven of nine at +1 within 0.6, but none of 13 deeper forms. With electrons kept at the defect, 39 levels moved by 0.05 eV (root mean square; 4% of that gap), and 81 formation energies by 0.06, but 20 others, in which more than five atoms move over 0.5 Å, by 0.18 (15%). At the same structures, 16 r²SCAN levels differed in VASP by 0.04 eV, and 40 formation energies by 0.07 (root mean squares; 3 and 5% of the gap). From each method's conduction edge, 29 levels lay on average 0.57 eV higher in r²SCAN than in the RPA with G₀W₀'s edge, and 0.40 higher in HSE06 (19 and 14% of G₀W₀'s gap). DD-PBE0's and HISS's differed from the RPA's by 2 and 5% of it (root mean squares), though their gaps are 17% wider. Those tests were made before starts that rearrange the film were added at −1. With about twice the starts, that form's energy then stayed within 0.05 eV at 11 of 16 sites, fell at two, by up to 0.7 eV (about half of r²SCAN's gap), and rose at three, by up to 0.5. In cells eight times as large, 20 forms with two electrons trapped beside one H were relaxed again too. Five of the nine whose filled level lay over r²SCAN's conduction edge or within 0.3 eV of it gave them to the band, but none of 11 deeper ones. With their electrons kept, their levels moved by 0.05 eV (root mean square; 3% of r²SCAN's gap). ", "lab_check": "We found no measured thermodynamic level or formation energy of this defect in an amorphous film, so those and their trends with composition are unchecked. In crystalline ZnO, r²SCAN makes H on an O site a shallow donor, as is observed. Five of hydrogen's harmonic wavenumbers in crystalline ZnO and In₂O₃ were 5.3% from measured ones in r²SCAN (root mean square, with the stretches' anharmonicity taken out), which just misses our bar of 5%. This defect's two were 8% low and 5% high. HSE06's gap of amorphous InGaZnO₄ is 21% under measured ones, and DD-PBE0's and HISS's are 8 to 9% over.", "cell": {"atoms": "In48 Ga24 O108", "side_Å": 13.2, "film's_density_g/cm³": 6.44}, "site": "cell 5, site 170 (InGa2), an O that was chosen at random, apart from its cell's others", "that_O_in_the_perfect_film": {"its_metals_(and_how_many_O_each_has)": "Ga at 1.92 Å (5 O), Ga at 1.94 Å (4 O), In at 2.06 Å (5 O)", "Bader_charge_e": -1.29, "electron's_potential_energy_over_the_mean_at_O_eV": -0.23, "atoms_within_3.5_Å_xyz": "O 0.00 0.00 0.00; Ga -1.49 -0.47 1.12; Ga -0.35 0.16 -1.90; In 1.80 -0.98 0.19; O -1.70 -2.08 0.18; O -2.79 0.54 0.19; O 1.26 -0.46 -2.63; O -0.79 1.93 -2.19; O -1.68 -0.92 -2.51; O -0.50 3.16 0.23; O 2.96 0.22 1.45; O 2.27 2.09 -1.20; O -1.82 0.67 2.70; O 1.38 -3.01 -0.37; In -2.24 2.39 -0.65; O 0.90 -0.01 3.37"}, "cell's_gap_eV": {"r²SCAN": 1.41, "DD-PBE0": 3.16, "HISS": 3.32}, "calculated_static_permittivity_in_the_correction": 14.8, "charges": [{"charge": "+1", "starting_structures": "28", "hydrogen_is": "H on metal", "hydrogen": [{"nearest_O_Å": 2.385, "its_metals": "Ga at 1.65 Å (4 O), In at 2.18 Å (5 O)", "Bader_charge_e": -0.44}], "from_the_chosen_site_Å": 1.07, "film's_change": {"furthest_move": "Ga by 1.23 Å", "move_over_0.5_Å": "1 Ga, 7 O and 1 In", "bonds_broken": "5 In–O", "bonds_made": "3 In–O and 1 Ga–O"}, "atoms_within_3.5_Å_xyz": "H 0.00 0.00 0.00; Ga -1.44 -0.78 0.18; In 1.30 -1.14 -1.33; O -0.72 -1.90 -1.25; O 2.53 -0.07 0.16; O -1.97 0.21 1.81; O 0.82 -0.28 2.56; Ga 2.07 0.87 1.70; O -0.33 2.75 -0.70; O -2.78 0.10 -0.82; In -2.14 1.98 -1.54; O -2.13 -2.25 1.30; O 0.87 2.38 2.26", "H's_wavenumbers_cm⁻¹": [1578, 927, 563], "formation_energy_eV": {"r²SCAN": 2.24, "DD-PBE0": 2.62, "HISS": 2.91}, "of_which_the_images'_correction_in_r²SCAN_eV": 0.03, "a_lower_form_one_hop_away": {"hop": "from H on metal to a hydroxyl", "barrier_in_r²SCAN_eV": 0.72, "formation_energy_eV": {"r²SCAN": 1.9, "DD-PBE0": 2.11}}, "to_add_for_a_free_energy_eV": {"note": "Those two gases can't be in equilibrium together. In H₂, water sets a far lower potential for O, which wasn't calculated."}}, {"charge": "0", "starting_structures": "10, of which 9 gave electrons to the conduction band", "hydrogen_is": "H on metal", "hydrogen": [{"nearest_O_Å": 2.606, "its_metals": "Ga at 1.78 Å (3 O), In at 1.84 Å (4 O)", "Bader_charge_e": -0.45}], "trapped_electrons": {"of_the_highest_filled_level": "Ga with 3 O has 26% (and gains 0.42 e), In with 5 O has 10% (and gains 0.19 e)", "closest_of_those_metals": "Ga–In at 3.30 Å, against 3.28 in the perfect film"}, "from_the_chosen_site_Å": 0.62, "film's_change": {"furthest_move": "O by 2.09 Å", "move_over_0.5_Å": "6 O and 1 Ga", "bonds_broken": "4 In–O and 1 Ga–O", "bonds_made": "3 In–O and 1 Ga–O"}, "trapped_electrons'_Kohn–Sham_level_eV": {"r²SCAN": -0.11, "DD-PBE0": -1.26, "HISS": -1.06}, "formation_energy_eV": {"r²SCAN": 5.67, "DD-PBE0": 5.55, "HISS": 5.81}}, {"charge": "−1", "starting_structures": "106, of which 61 gave electrons to the conduction band, 4 trapped their charge elsewhere in the film and 1 went to another place or bonding", "hydrogen_is": "H on metal", "hydrogen": [{"nearest_O_Å": 2.488, "its_metals": "Ga at 1.66 Å (4 O), In at 2.06 Å (3 O)", "Bader_charge_e": -0.47}], "trapped_electrons": {"of_the_highest_filled_level": "In with 3 O has 20% (and gains 0.79 e), Ga with 4 O has 14% (and gains 0.44 e)", "closest_of_those_metals": "In–Ga at 2.79 Å, against 3.46 in the perfect film"}, "from_the_chosen_site_Å": 2.5, "film's_change": {"furthest_move": "O by 1.57 Å", "move_over_0.5_Å": "4 O, 1 Ga and 1 In", "bonds_broken": "3 In–O and 1 Ga–O", "bonds_made": "3 In–O and 1 Ga–O"}, "atoms_within_3.5_Å_xyz": "H 0.00 0.00 0.00; Ga 0.52 0.11 1.57; In -0.72 -1.59 -1.09; O 1.16 1.94 1.04; O 1.95 -1.14 1.29; O -1.01 -0.72 2.35; O 1.28 -1.40 -2.03; O 0.22 1.29 -2.46; In 1.47 2.17 -1.06; In 2.92 -0.99 -0.60; O -0.01 -3.11 0.90; O 3.13 1.05 -0.37; O -2.45 2.28 -0.86", "H's_wavenumbers_cm⁻¹": [1566, 906, 684], "trapped_electrons'_Kohn–Sham_level_eV": {"r²SCAN": -0.33, "DD-PBE0": -1.65, "HISS": -1.49}, "formation_energy_eV": {"r²SCAN": 4.59, "DD-PBE0": 3.92, "HISS": 4.1}, "of_which_the_images'_correction_in_r²SCAN_eV": 0.11, "to_add_for_a_free_energy_eV": {"note": "Those two gases can't be in equilibrium together. In H₂, water sets a far lower potential for O, which wasn't calculated."}}], "level_(+1/−1)_from_the_conduction_edge_eV": {"r²SCAN": 1.17, "DD-PBE0": 0.65, "HISS": 0.6}, "that_level_with_the_lower_forms_one_hop_away_eV": {"r²SCAN": 1.34, "DD-PBE0": 0.9, "HISS": 0.83}, "stable_charge_at_the_conduction_edge,_before_any_hop": {"r²SCAN": "+1", "DD-PBE0": "+1", "HISS": "+1"}, "those_methods_agree_on_it": true, "formation_energy_of_this_site's_vacancy_with_no_H,_before_any_settling_elsewhere,_by_charge_eV": {"+2": {"r²SCAN": 1.53, "DD-PBE0": 2.43}, "0": {"r²SCAN": 2.98, "DD-PBE0": 2.72, "HISS": 2.96}}, "energy_of_filling_it_from_H₂,_for_each_H,_with_electrons_at_the_conduction_edge_eV": {"from charge 0 to +1": {"r²SCAN": -0.75, "DD-PBE0": -0.1, "HISS": -0.05}, "from charge +2 to +1": {"r²SCAN": 0.71, "DD-PBE0": 0.19, "HISS": 0.11}}, "repeats": [{"method": "r²SCAN in VASP 6.6.1, with its usual PAW potentials (In_d, Ga_d, Zn, O and H), at 600 eV and at the same k-point and structures. Where a filled level lies within 0.5 eV of the conduction edge, the lower of a singlet and a triplet is taken. A charged cell's PBEsol start warns of BRMIX, as it begins from neutral atoms. The gases, the alignment, the gap and the edge are VASP's own, the last two from a run at Γ alone.", "cell's_gap_eV": 1.38, "formation_energy_by_charge_eV": {"+1": 2.23, "−1": 4.62}, "level_(+1/−1)_from_the_conduction_edge_eV": 1.2}], "notes": ["At charge +1, the film doesn't go back once the defect is undone, but in r²SCAN stays 0.25 eV over where it began.", "At charge 0, in r²SCAN and HSE06, the highest filled level lies over the conduction edge or within 0.6 eV of it, so in a larger cell the band may take its electrons.", "At charge 0, the form given is a separate and much higher structure, and not the lowest charge's form with one electron fewer, so no level is taken from it.", "HSE06's relaxation of the perfect film moved an atom by 0.6 Å, so its formation energies may include a change of the film's own."], "note_on_the_runs": "A run of rough relaxations has up to four, with the time of all and the steps of the longest.", "run_times": ["rough r²SCAN relaxations of a search, in our DFT code, 18 runs (180 atoms): 69 to 675 s each on 8 vCPUs (AMD EPYC).", "relaxations with a learned potential, and not DFT, 2 runs (180 atoms): 4 to 9 s each on one shared H100.", "rough r²SCAN relaxations of a search, in our DFT code, 69 runs (180 atoms): 98 to 3,852 s each on 4 vCPUs (AMD EPYC, AMD EPYC 9755, Intel Xeon).", "r²SCAN relaxation and single point, in our DFT code, 7 runs (180 atoms): 178 to 801 s each on 8 vCPUs (AMD EPYC, AMD EPYC 9755, Intel Xeon).", "single points in HSE06, DD-PBE0, HISS, with the search for lower states, in our DFT code, 3 runs (180 atoms): 49 to 117 s each on one H100.", "HSE06 relaxation and single point, in our DFT code, 3 runs (180 atoms): 23 to 51 s each on one H100.", "single points in HSE06, DD-PBE0, HISS, with the search for lower states, in our DFT code (180 atoms): 1,541 s on 16 vCPUs (Intel Xeon).", "HSE06 relaxation and single point, in our DFT code (180 atoms): 1,090 s on 16 vCPUs (Intel Xeon).", "r²SCAN force constants by finite differences, in our DFT code, 3 runs (180 atoms): 195 to 384 s each on 8 vCPUs (AMD EPYC, AMD EPYC 9755).", "the molecule O₂ in each method, in our DFT code (2 atoms): 82 s on one H200.", "the molecule H₂ in each method, in our DFT code (2 atoms): 61 s on one H200.", "single points in HSE06, DD-PBE0, HISS, with the search for lower states, in our DFT code (180 atoms): 40 s on one H200.", "HSE06 relaxation and single point, in our DFT code (180 atoms): 22 s on one H200.", "single points in r²SCAN, HSE06, DD-PBE0, HISS, with the search for lower states, in our DFT code (180 atoms): 133 s on one H200.", "single points in HSE06, with the search for lower states, in our DFT code (180 atoms): 39 s on one H200."]}